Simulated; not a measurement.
{"formula": "SiSe2", "space_group": "Ibam", "property": "shifts of the vibrations at Γ with pressure", "method": {"name": "harmonic modes at Γ, from force constants by displacements in r²SCAN+rVV10, in cells with 2% less and more volume, with the shape and atoms relaxed", "program": "The DFT code, with our own scripts for the modes and their slopes", "known_error": "In our tests on 14 insulators without moments, half of 62 measured slopes, all under 10 cm⁻¹ per GPa, were met within 0.4, and nine in ten within 1.1."}, "notes": ["A Grüneisen parameter is −d ln ν/d ln V, and a slope is that times the frequency over the bulk modulus, both at zero pressure and 0 K.", "In our tests, two codes' Grüneisen parameters differed by up to 0.15 for lines above 170 cm⁻¹, and mostly by up to 0.4 for those from 90 to 150, and none under 90 was compared. For a line near 90 cm⁻¹ that pressure softens fast, they were −5.9 and −4.4.", "Polar modes are taken at their transverse frequencies.", "The remaining notes are on the crystal's structure and ground state.", "A real form can lie above another if it is made at high pressure or temperature. DFT can also misrank two forms, as r²SCAN puts rutile above anatase, and hcp Co above bcc.", "The gap in r²SCAN+rVV10 is typically 20 to 30% too narrow, by our tests."], "caution": "The crystal's structure or ground state is in some doubt; see the notes after the results.", "values": {"highest_mode_slope_cm-1_per_GPa": 1.7, "highest_mode_gruneisen_parameter": 0.04, "least_gruneisen_parameter_of_modes_from_50_cm-1": -0.2, "modes": [{"frequency_cm-1": 52, "symmetry": "B1g", "allowed_in": "Raman", "gruneisen_parameter": 3.3, "slope_cm-1_per_GPa": 14.5, "kinetic_energy_and_motion": "Se 100%"}, {"frequency_cm-1": 84, "symmetry": "Ag", "allowed_in": "Raman", "gruneisen_parameter": 1.5, "slope_cm-1_per_GPa": 10.5, "kinetic_energy_and_motion": "Se 100%"}, {"frequency_cm-1": 107, "symmetry": "B3u", "allowed_in": "infrared", "gruneisen_parameter": 0.5, "slope_cm-1_per_GPa": 4.1, "kinetic_energy_and_motion": "Se 94%"}, {"frequency_cm-1": 114, "symmetry": "B3g", "allowed_in": "Raman", "gruneisen_parameter": -0.2, "slope_cm-1_per_GPa": -1.6, "kinetic_energy_and_motion": "Se 81%, Si 19%"}, {"frequency_cm-1": 118, "symmetry": "B2u", "allowed_in": "infrared", "gruneisen_parameter": 0.7, "slope_cm-1_per_GPa": 7.3, "kinetic_energy_and_motion": "Se 93%"}, {"frequency_cm-1": 120, "symmetry": "B2g", "allowed_in": "Raman", "gruneisen_parameter": 0.1, "slope_cm-1_per_GPa": 0.7, "kinetic_energy_and_motion": "Se 81%, Si 19%"}, {"frequency_cm-1": 202, "symmetry": "B1g", "allowed_in": "Raman", "gruneisen_parameter": -0.11, "slope_cm-1_per_GPa": -1.8, "kinetic_energy_and_motion": "Se 90%"}, {"frequency_cm-1": 206, "symmetry": "Au", "allowed_in": "neither Raman nor infrared", "gruneisen_parameter": 0.04, "slope_cm-1_per_GPa": 0.7, "kinetic_energy_and_motion": "Se 100%"}, {"frequency_cm-1": 244, "symmetry": "Ag", "allowed_in": "Raman", "gruneisen_parameter": 0.06, "slope_cm-1_per_GPa": 1.2, "kinetic_energy_and_motion": "Se 100%"}, {"frequency_cm-1": 340, "symmetry": "B2g", "allowed_in": "Raman", "gruneisen_parameter": 0.07, "slope_cm-1_per_GPa": 2.0, "kinetic_energy_and_motion": "Si 81%, Se 19%; stretches Si–Se"}, {"frequency_cm-1": 351, "symmetry": "B3g", "allowed_in": "Raman", "gruneisen_parameter": 0.19, "slope_cm-1_per_GPa": 5.7, "kinetic_energy_and_motion": "Si 81%, Se 19%; stretches Si–Se"}, {"frequency_cm-1": 377, "symmetry": "B1u", "allowed_in": "infrared", "gruneisen_parameter": 0.07, "slope_cm-1_per_GPa": 2.1, "kinetic_energy_and_motion": "Si 85%, Se 15%; stretches Si–Se"}, {"frequency_cm-1": 448, "symmetry": "B2u", "allowed_in": "infrared", "gruneisen_parameter": -0.04, "slope_cm-1_per_GPa": -1.6, "kinetic_energy_and_motion": "Si 78%, Se 22%; stretches Si–Se"}, {"frequency_cm-1": 463, "symmetry": "B3u", "allowed_in": "infrared", "gruneisen_parameter": 0.09, "slope_cm-1_per_GPa": 3.4, "kinetic_energy_and_motion": "Si 79%, Se 21%; stretches Si–Se"}, {"frequency_cm-1": 505, "symmetry": "B1g", "allowed_in": "Raman", "gruneisen_parameter": 0.04, "slope_cm-1_per_GPa": 1.7, "kinetic_energy_and_motion": "Si 90%; stretches Si–Se"}], "bulk_modulus_GPa": 12, "percent_change_of_axes_for_1_percent_of_volume": {"a": 0.46, "b": 0.45, "c": 0.09}}, "structure": {"cell": {"a": 5.999, "b": 9.57, "c": 5.849}, "sites": [["Si", "4a", 0, 0, 0.25], ["Se", "8j", 0.2146, 0.1244, 0]], "relaxed_in": "r²SCAN+rVV10", "starting_structure": "a measured one from the Crystallography Open Database"}, "ground_state": {"method": "r²SCAN+rVV10", "program": "dft", "energy_above_hull_meV_per_atom": 15, "magnetic_order": "none"}, "notes_on_the_results": {"notes": ["A separate calculation of its harmonic spectrum, by frozen waves, found no imaginary mode at its own wavevectors.", "The remaining notes are on the crystal's structure and ground state.", "The crystal lies 15 meV per atom above another structure of this formula, one built by analogy with a form of SiS₂, in space group P2_1/c, whose strongest bonds, judged by their lengths, form layers."]}, "run_times": {"this_property": ["r²SCAN+rVV10 relaxation in a fixed cell, 6 runs (6 atoms, 245 k-points): from 5 s (1 step) to 10 s (3 steps) on 16 vCPUs (AMD EPYC), summing to 41 s.", "r²SCAN+rVV10 finite-difference Γ-point phonons with their ground state, 3 runs (6 atoms, 5×5×5 k-mesh): 22 to 30 s each on 16 vCPUs (AMD EPYC), summing to 75 s.", "Together these used 31 vCPU-minutes."]}}